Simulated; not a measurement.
{"material": "Pd₃Sn on AlAs(001)", "family": "metallic compounds on III–V and II–VI semiconductors", "design": {"semiconductor": "AlAs", "face": "(001)", "contact": "Pd3Sn"}, "name": "Pd₃Sn on AlAs(001)", "semiconductor": "AlAs", "semiconductor_face": "(001)", "contact": "Pd3Sn", "contact_structure": "relaxed from COD 9004160", "contact_space_group": "Pm-3m", "spin": "none, so any magnetic order is left out", "terminating_element": null, "segregated_element": null, "method": "Periodic cells of alternating semiconductor and contact, each with two interfaces and its own orientation of the contact, which takes the strain. The learned potential PET-MAD chose each cell's endings and arrangement. Our DFT code then relaxed all but the semiconductor's middle in r²SCAN (PAW, 480 eV). A barrier joins r²SCAN's Fermi level to the bulk's HSE06 band edges through the electrostatic potential in that middle, with spin–orbit coupling in the valence edge. It and the interface energy are means of the cell's two interfaces. The interface energy is against the bulk semiconductor and the strained contact, whose strain energy is the learned potential's, at the chemical potentials given, and against the pure element for any added atoms. A relaxation has settled once its forces are under 0.12 eV/Å and the next step promises under 0.03 eV, or once they are under 0.35 eV/Å and two steps have gained under 0.03 eV.", "check_against_measurements": {"summary": "This method failed its comparison with measurements on such contacts. Against 47 published barriers of cleanly laid contacts on III–V crystals, nearly all pure metals and two on an antimony-covered face, it was 0.30 eV off (root mean square), and 0.19 eV too low on average. The difference between two contacts on one crystal was 0.22 eV off, which is worse than the 0.17 eV of predicting none, though the difference between two semiconductors under one metal did beat that. These compounds, the ordered alloys and interface energies are unchecked. So these values are this method's, and aren't known to be a real contact's.", "properties": {}}, "notes": ["arsenic's chemical potential is against its layers as r²SCAN relaxed them, which lie much further apart than in grey arsenic", "every interface is clean and at 0 K; the search lets the outer 3 to 4 Å of each crystal mix, which for a reactive metal can take up most or all of the contact, as that may be only 11 Å thick", "the search is short and can miss the lowest arrangement, and the barriers have no image lowering or band bending", "the k-mesh is shifted to leave out the zone's centre, so states at a band's very edge aren't sampled; a negative barrier means that the Fermi level lies in the band, and its size is rough", "VASP supplied the band edges' small steps from the k-mesh to the true extrema, and the spin–orbit shift"], "caution": "Some of these results are doubtful; see the notes after them.", "electron_barrier_eV": 0.86, "hole_barrier_eV": 1.13, "hse06_band_gap_eV": 1.99, "interface_energy_J_per_m2": 0.51, "values_are": "means over the cells", "cells_without_a_result": 0, "barrier_standard_error_eV": 0.12, "barrier_standard_error_is": "from the difference between a cell's two interfaces", "chemical_potentials_against_the_elements_eV": {"Al": -0.63, "As": -0.63, "Pd": -0.36, "Sn": -1.08}, "cells": [{"contact_face": "(100)", "contact_strains_percent": [0.3, 0.3], "area_angstrom2": 64.4, "formula": "Al34As28Pd45Sn12", "electron_barrier_eV": 0.8, "hole_barrier_eV": 1.19, "interface_energy_J_per_m2": 0.29, "rough_electron_barriers_at_the_semiconductors_upper_and_lower_faces_from_the_field_in_its_middle_eV": [0.57, 1.04], "depth_of_the_deepest_atom_whose_bonding_differs_from_the_bulks_angstrom": 4.2, "k_mesh": [4, 4, 1], "largest_force_eV_per_angstrom": 0.028, "relaxation_settled": true, "thickest_mixed_layer_angstrom": 0.4, "contact_atoms": 57, "contact_atoms_over_3.6_angstrom_from_the_semiconductors": 36, "structure_from_the_learned_potential": {"lattice_angstrom": [[8.028, 0.0, 0.0], [0.0, 8.028, 0.0], [-2.003, -2.0, 35.524]], "species": ["Pd", "Pd", "Pd", "Pd", "Sn", "Sn", "Sn", "Sn", "Pd", "Pd", "Pd", "Pd", "Pd", "Pd", "Pd", "Pd", "Al", "Al", "Al", "Al", "Pd", "As", "As", "As", "As", "Al", "Al", "Al", "Al", "As", "As", "As", "As", "Al", "Al", "Al", "Al", "As", "As", "As", "As", "Al", "Al", "Al", "Al", "As", "As", "As", "As", "Al", "Al", "Al", "Al", "As", "As", "As", "As", "Al", "Al", "Al", "Al", "As", "As", "As", "As", "Al", "Al", "Al", "Al", "As", "As", "As", "As", "Al", "Al", "Al", "Al", "Al", "Al", "Pd", "Pd", "Pd", "Pd", "Pd", "Pd", "Pd", "Pd", "Sn", "Sn", "Pd", "Pd", "Pd", "Pd", "Sn", "Sn", "Pd", "Pd", "Pd", "Pd", "Pd", "Pd", "Pd", "Pd", "Pd", "Sn", "Pd", "Sn", "Pd", "Sn", "Pd", "Sn", "Pd", "Pd", "Pd", "Pd", "Pd", "Pd", "Pd", "Pd"], "cartesian_positions_angstrom": [[6.03, 1.919, -13.641], [1.995, 1.921, -13.64], [6.028, 6.105, -13.639], [1.998, 6.104, -13.639], [4.012, 4.013, -13.612], [8.027, 4.012, -13.612], [4.013, 8.025, -13.558], [8.027, 8.026, -13.526], [6.012, 4.011, -11.739], [2.013, 4.011, -11.735], [4.014, 1.972, -11.654], [4.013, 6.049, -11.649], [8.027, 5.983, -11.613], [8.026, 2.039, -11.611], [6.065, 8.025, -11.444], [1.961, 8.024, -11.445], [6.009, 5.916, -10.061], [2.016, 5.918, -10.061], [6.007, 2.111, -10.061], [2.021, 2.11, -10.063], [4.013, 4.006, -9.701], [6.01, 8.027, -8.657], [2.018, 8.028, -8.657], [1.845, 4.014, -8.428], [6.179, 4.014, -8.423], [8.028, 0.0, -7.24], [4.014, -0.001, -7.183], [4.012, 4.013, -7.085], [8.028, 4.013, -6.864], [4.013, 6.038, -5.707], [4.013, 1.987, -5.707], [8.028, 6.104, -5.665], [8.028, 1.924, -5.664], [6.021, 2.007, -4.257], [6.021, 6.021, -4.257], [2.007, 2.007, -4.257], [2.007, 6.021, -4.257], [6.021, 4.014, -2.838], [6.021, 0.0, -2.838], [2.007, 4.014, -2.838], [2.007, 0.0, -2.838], [0.0, 0.0, -1.419], [0.0, 4.014, -1.419], [4.014, 0.0, -1.419], [4.014, 4.014, -1.419], [0.0, 2.007, 0.0], [0.0, 6.021, 0.0], [4.014, 2.007, 0.0], [4.014, 6.021, 0.0], [2.007, 6.021, 1.419], [2.007, 2.007, 1.419], [6.021, 6.021, 1.419], [6.021, 2.007, 1.419], [2.007, 0.0, 2.838], [2.007, 4.014, 2.838], [6.021, 0.0, 2.838], [6.021, 4.014, 2.838], [4.014, 4.014, 4.257], [4.014, 0.0, 4.257], [8.028, 4.014, 4.257], [8.028, 0.0, 4.257], [3.967, 6.02, 5.694], [3.967, 2.006, 5.694], [8.074, 6.02, 5.694], [8.074, 2.006, 5.693], [6.021, 6.021, 6.988], [6.021, 2.007, 6.988], [2.006, 6.025, 7.198], [2.006, 2.011, 7.198], [6.022, 8.025, 8.505], [6.022, 4.011, 8.505], [2.007, 0.004, 8.618], [2.007, 4.018, 8.618], [3.941, 4.022, 10.22], [3.94, 0.008, 10.221], [0.071, 4.024, 10.22], [0.072, 0.01, 10.22], [6.019, 2.017, 10.376], [6.019, 6.031, 10.376], [4.015, 6.029, 11.76], [4.015, 2.015, 11.76], [8.02, 6.03, 11.761], [8.021, 2.016, 11.761], [2.005, 4.021, 11.889], [2.005, 0.006, 11.891], [6.019, 4.023, 12.009], [6.019, 0.008, 12.009], [2.007, 6.028, 13.875], [2.007, 2.014, 13.872], [0.018, 4.024, 13.911], [3.994, 4.024, 13.911], [3.994, 0.006, 13.911], [0.018, 0.006, 13.911], [6.021, 6.028, 13.983], [6.021, 2.015, 13.978], [2.008, 0.008, 15.915], [4.005, 6.028, 15.917], [2.008, 4.021, 15.916], [4.005, 2.014, 15.903], [6.022, 0.009, 15.919], [0.011, 6.028, 15.917], [6.022, 4.02, 15.918], [0.011, 2.014, 15.904], [4.015, 0.029, 17.91], [2.01, 6.027, 17.916], [4.016, 3.999, 17.909], [2.009, 2.013, 17.927], [0.001, 0.028, 17.91], [6.023, 6.027, 17.918], [0.0, 3.999, 17.909], [6.023, 2.013, 17.933], [2.01, 0.005, 19.914], [4.016, 6.027, 19.864], [2.01, 4.023, 19.913], [4.018, 2.014, 19.953], [6.024, 0.005, 19.908], [0.004, 6.027, 19.865], [6.024, 4.023, 19.91], [0.001, 2.014, 19.952]]}, "structure_relaxed_in_r2scan": {"lattice_angstrom": [[8.028, 0.0, 0.0], [0.0, 8.028, 0.0], [-2.003, -2.001, 35.496]], "species": ["Pd", "Pd", "Pd", "Pd", "Sn", "Sn", "Sn", "Sn", "Pd", "Pd", "Pd", "Pd", "Pd", "Pd", "Pd", "Pd", "Al", "Al", "Al", "Al", "Pd", "As", "As", "As", "As", "Al", "Al", "Al", "Al", "As", "As", "As", "As", "Al", "Al", "Al", "Al", "As", "As", "As", "As", "Al", "Al", "Al", "Al", "As", "As", "As", "As", "Al", "Al", "Al", "Al", "As", "As", "As", "As", "Al", "Al", "Al", "Al", "As", "As", "As", "As", "Al", "Al", "Al", "Al", "As", "As", "As", "As", "Al", "Al", "Al", "Al", "Al", "Al", "Pd", "Pd", "Pd", "Pd", "Pd", "Pd", "Pd", "Pd", "Sn", "Sn", "Pd", "Pd", "Pd", "Pd", "Sn", "Sn", "Pd", "Pd", "Pd", "Pd", "Pd", "Pd", "Pd", "Pd", "Pd", "Sn", "Pd", "Sn", "Pd", "Sn", "Pd", "Sn", "Pd", "Pd", "Pd", "Pd", "Pd", "Pd", "Pd", "Pd"], "cartesian_positions_angstrom": [[6.036, 1.892, -13.624], [1.989, 1.894, -13.624], [6.035, 6.133, -13.624], [1.991, 6.132, -13.624], [4.012, 4.013, -13.59], [8.027, 4.012, -13.553], [4.013, 8.026, -13.516], [8.027, 8.026, -13.496], [6.003, 4.013, -11.738], [2.022, 4.013, -11.736], [4.013, 1.982, -11.649], [4.013, 6.043, -11.646], [8.027, 5.993, -11.597], [8.027, 2.033, -11.596], [6.062, 8.027, -11.413], [1.964, 8.027, -11.415], [6.008, 5.919, -10.056], [2.018, 5.92, -10.056], [6.007, 2.107, -10.056], [2.019, 2.106, -10.056], [4.013, 4.011, -9.674], [6.011, 8.027, -8.641], [2.017, 8.027, -8.641], [1.826, 4.013, -8.447], [6.2, 4.013, -8.446], [8.028, 0.0, -7.24], [4.014, -0.0, -7.19], [4.013, 4.013, -7.119], [8.027, 4.014, -6.876], [4.014, 6.035, -5.705], [4.014, 1.992, -5.705], [8.028, 6.104, -5.658], [8.028, 1.924, -5.658], [6.021, 2.007, -4.257], [6.021, 6.021, -4.257], [2.007, 2.007, -4.257], [2.007, 6.021, -4.257], [6.021, 4.014, -2.838], [6.021, 0.0, -2.838], [2.007, 4.014, -2.838], [2.007, 0.0, -2.838], [0.0, 0.0, -1.419], [0.0, 4.014, -1.419], [4.014, 0.0, -1.419], [4.014, 4.014, -1.419], [0.0, 2.007, 0.0], [0.0, 6.021, 0.0], [4.014, 2.007, 0.0], [4.014, 6.021, 0.0], [2.007, 6.021, 1.419], [2.007, 2.007, 1.419], [6.021, 6.021, 1.419], [6.021, 2.007, 1.419], [2.007, 0.0, 2.838], [2.007, 4.014, 2.838], [6.021, 0.0, 2.838], [6.021, 4.014, 2.838], [4.014, 4.014, 4.257], [4.014, 0.0, 4.257], [8.028, 4.014, 4.257], [8.028, 0.0, 4.257], [3.962, 6.021, 5.69], [3.961, 2.007, 5.688], [8.081, 6.021, 5.69], [8.082, 2.007, 5.688], [6.021, 6.022, 6.982], [6.021, 2.008, 6.977], [2.007, 6.022, 7.224], [2.008, 2.008, 7.224], [6.022, 8.033, 8.499], [6.022, 4.012, 8.499], [2.008, 0.002, 8.646], [2.008, 4.016, 8.646], [3.946, 4.018, 10.245], [3.945, 0.005, 10.245], [0.071, 4.018, 10.245], [0.071, 0.005, 10.246], [6.022, 2.012, 10.377], [6.022, 6.026, 10.376], [4.02, 6.025, 11.758], [4.02, 2.011, 11.763], [8.023, 6.025, 11.759], [8.023, 2.011, 11.764], [2.008, 4.016, 11.894], [2.008, 0.006, 11.895], [6.022, 4.017, 11.985], [6.022, 0.007, 11.985], [2.009, 6.025, 13.857], [2.009, 2.012, 13.855], [-0.007, 4.032, 13.888], [4.024, 4.033, 13.888], [4.025, -0.009, 13.888], [-0.008, -0.009, 13.888], [6.022, 6.026, 14.022], [6.023, 2.011, 14.014], [2.009, 0.003, 15.865], [3.998, 6.025, 15.919], [2.009, 4.02, 15.866], [3.994, 2.011, 15.868], [6.023, 0.004, 15.94], [0.021, 6.025, 15.918], [6.023, 4.019, 15.939], [0.025, 2.011, 15.869], [3.994, 0.047, 17.887], [2.009, 6.026, 17.913], [3.996, 3.976, 17.888], [2.01, 2.012, 17.93], [0.025, 0.046, 17.887], [6.024, 6.025, 17.906], [0.023, 3.977, 17.888], [6.023, 2.012, 17.93], [2.01, -0.005, 19.915], [4.022, 6.025, 19.843], [2.01, 4.028, 19.914], [4.025, 2.012, 19.984], [6.024, 0.001, 19.879], [-0.002, 6.025, 19.845], [6.024, 4.022, 19.881], [-0.005, 2.012, 19.983]]}}, {"contact_face": "(100)", "contact_strains_percent": [0.3, 0.3], "area_angstrom2": 80.6, "formula": "Al39As34Pd57Sn15", "electron_barrier_eV": 0.92, "hole_barrier_eV": 1.07, "interface_energy_J_per_m2": 0.73, "rough_electron_barriers_at_the_semiconductors_upper_and_lower_faces_from_the_field_in_its_middle_eV": [0.84, 1.0], "depth_of_the_deepest_atom_whose_bonding_differs_from_the_bulks_angstrom": 5.6, "k_mesh": [4, 4, 1], "largest_force_eV_per_angstrom": 0.085, "relaxation_settled": true, "thickest_mixed_layer_angstrom": 2.5, "contact_atoms": 72, "contact_atoms_over_3.6_angstrom_from_the_semiconductors": 38, "structure_from_the_learned_potential": {"lattice_angstrom": [[4.014, 8.028, 0.0], [-8.028, 4.014, 0.0], [0.051, -3.179, 34.072]], "species": ["Sn", "Pd", "Pd", "Sn", "Sn", "Sn", "Sn", "Pd", "Pd", "Pd", "Pd", "Pd", "Pd", "Pd", "Pd", "Pd", "Al", "Pd", "Pd", "Al", "Al", "Al", "Al", "Pd", "As", "Pd", "As", "As", "Pd", "As", "Al", "Al", "Al", "Al", "Al", "As", "As", "As", "As", "As", "Al", "Al", "Al", "Al", "Al", "As", "As", "As", "As", "As", "Al", "Al", "Al", "Al", "Al", "As", "As", "As", "As", "As", "Al", "Al", "Al", "Al", "Al", "As", "As", "As", "As", "As", "Al", "Al", "Al", "Al", "Al", "As", "As", "As", "As", "As", "Al", "Al", "Al", "Al", "Al", "Pd", "As", "As", "As", "As", "As", "Al", "Al", "Al", "Al", "Pd", "Pd", "Pd", "Pd", "Pd", "Pd", "Pd", "Pd", "Pd", "Pd", "Pd", "Sn", "Sn", "Sn", "Sn", "Sn", "Pd", "Pd", "Pd", "Pd", "Pd", "Pd", "Pd", "Pd", "Pd", "Pd", "Pd", "Pd", "Pd", "Pd", "Sn", "Sn", "Sn", "Sn", "Sn", "Pd", "Pd", "Pd", "Pd", "Pd", "Pd", "Pd", "Pd", "Pd", "Pd", "Pd", "Pd", "Pd", "Pd", "Pd"], "cartesian_positions_angstrom": [[-4.927, 7.532, -13.313], [-2.05, 7.247, -13.045], [0.313, 4.05, -13.15], [-2.486, 4.405, -13.058], [-0.061, 1.044, -13.095], [-1.544, 10.047, -13.035], [0.75, 6.751, -12.983], [-5.422, 4.857, -12.958], [-4.411, 10.184, -12.926], [-2.766, 1.655, -12.845], [-3.73, 6.299, -11.151], [-0.483, 8.288, -10.972], [2.465, 7.861, -11.029], [2.046, 4.268, -10.965], [-6.855, 3.304, -10.895], [-0.297, 2.523, -10.939], [-3.335, 8.802, -10.942], [-4.084, 3.425, -11.002], [-1.003, 5.282, -10.867], [-6.022, 5.706, -10.393], [-2.58, 1.834, -10.064], [0.968, 6.276, -9.87], [-2.045, 6.866, -9.346], [-4.61, 9.996, -9.083], [-2.016, 4.056, -8.74], [-1.878, 9.199, -8.678], [-6.094, 3.783, -8.53], [-5.992, 7.892, -8.524], [-4.241, 5.931, -8.412], [1.965, 8.112, -8.358], [-3.711, 8.197, -7.301], [-3.993, 3.87, -7.078], [-0.246, 8.026, -7.199], [-0.058, 3.992, -7.134], [-8.003, 3.975, -7.009], [0.004, 9.95, -5.655], [-3.997, 6.043, -5.736], [-4.011, 9.998, -5.619], [-0.006, 2.018, -5.679], [-0.031, 6.024, -5.737], [2.007, 6.021, -4.257], [-2.007, 2.007, -4.257], [-2.007, 6.021, -4.257], [-2.007, 10.034, -4.257], [-6.021, 6.021, -4.257], [2.007, 8.028, -2.838], [-2.007, 4.014, -2.838], [-2.007, 8.028, -2.838], [-6.021, 4.014, -2.838], [2.007, 4.014, -2.838], [-4.014, 8.028, -1.419], [4.014, 8.028, -1.419], [0.0, 4.014, -1.419], [0.0, 8.028, -1.419], [-4.014, 4.014, -1.419], [-4.014, 10.034, 0.0], [0.0, 2.007, 0.0], [0.0, 6.021, 0.0], [-4.014, 2.007, 0.0], [-4.014, 6.021, 0.0], [-2.007, 6.021, 1.419], [-2.007, 10.034, 1.419], [-6.021, 6.021, 1.419], [2.007, 6.021, 1.419], [-2.007, 2.007, 1.419], [-2.007, 8.028, 2.838], [-6.021, 4.014, 2.838], [2.007, 4.014, 2.838], [2.007, 8.028, 2.838], [-2.007, 4.014, 2.838], [0.0, 4.014, 4.257], [0.0, 8.028, 4.257], [-4.014, 4.014, 4.257], [-4.014, 8.028, 4.257], [0.0, 0.0, 4.257], [0.005, 6.024, 5.712], [-4.017, 2.003, 5.711], [-3.963, 6.016, 5.708], [-4.015, 10.034, 5.619], [-0.044, 2.011, 5.707], [-6.019, 6.018, 7.049], [2.055, 5.923, 7.064], [-2.056, 10.128, 7.06], [-1.958, 6.083, 7.22], [-2.051, 1.948, 7.212], [-0.016, 8.003, 8.506], [-2.487, 8.178, 8.506], [2.459, 7.881, 8.509], [1.955, 3.948, 8.584], [-5.971, 4.07, 8.58], [-2.007, 4.012, 8.668], [0.782, 6.121, 10.066], [-4.16, 6.847, 10.011], [0.145, 1.162, 10.006], [-0.788, 9.919, 10.062], [-0.021, 3.675, 10.106], [-3.998, 4.334, 10.104], [-2.308, 2.07, 10.387], [-1.711, 5.936, 10.405], [-2.702, 8.536, 11.013], [2.699, 7.503, 11.016], [-5.531, 8.711, 11.04], [-6.516, 3.31, 11.043], [-0.003, 8.021, 11.334], [-6.025, 6.01, 11.354], [-2.011, 3.997, 12.586], [-4.016, 10.023, 13.006], [0.71, 3.628, 13.005], [-4.738, 4.374, 13.013], [-2.394, 1.25, 13.05], [-1.626, 6.758, 13.05], [-4.259, 7.236, 13.042], [0.242, 0.764, 13.052], [-1.238, 9.755, 13.06], [1.228, 6.279, 13.05], [-6.437, 3.221, 15.064], [-0.823, 2.439, 14.989], [-3.206, 5.571, 14.991], [2.409, 4.77, 15.04], [-0.001, 8.012, 14.947], [-3.586, 2.81, 15.0], [-6.025, 6.008, 14.915], [-0.443, 5.197, 14.986], [-2.788, 8.428, 15.063], [2.778, 7.595, 15.066], [-4.831, 4.412, 17.002], [0.796, 3.611, 16.998], [-1.594, 6.812, 17.016], [-4.044, 9.999, 17.007], [-2.404, 1.184, 17.004], [-1.16, 9.594, 17.02], [0.396, 0.836, 16.992], [-2.009, 4.02, 17.019], [-4.424, 7.194, 17.007], [1.154, 6.398, 17.024], [-6.487, 3.167, 18.94], [-0.827, 2.426, 18.968], [-3.186, 5.603, 18.979], [2.402, 4.804, 19.076], [0.007, 8.017, 19.075], [-3.613, 2.767, 19.018], [-6.033, 6.055, 18.978], [-0.363, 5.217, 19.079], [-2.816, 8.376, 19.035], [2.778, 7.615, 19.006]]}, "structure_relaxed_in_r2scan": {"lattice_angstrom": [[4.014, 8.028, 0.0], [-8.028, 4.014, 0.0], [0.067, -3.18, 34.058]], "species": ["Sn", "Pd", "Pd", "Sn", "Sn", "Sn", "Sn", "Pd", "Pd", "Pd", "Pd", "Pd", "Pd", "Pd", "Pd", "Pd", "Al", "Pd", "Pd", "Al", "Al", "Al", "Al", "Pd", "As", "Pd", "As", "As", "Pd", "As", "Al", "Al", "Al", "Al", "Al", "As", "As", "As", "As", "As", "Al", "Al", "Al", "Al", "Al", "As", "As", "As", "As", "As", "Al", "Al", "Al", "Al", "Al", "As", "As", "As", "As", "As", "Al", "Al", "Al", "Al", "Al", "As", "As", "As", "As", "As", "Al", "Al", "Al", "Al", "Al", "As", "As", "As", "As", "As", "Al", "Al", "Al", "Al", "Al", "Pd", "As", "As", "As", "As", "As", "Al", "Al", "Al", "Al", "Pd", "Pd", "Pd", "Pd", "Pd", "Pd", "Pd", "Pd", "Pd", "Pd", "Pd", "Sn", "Sn", "Sn", "Sn", "Sn", "Pd", "Pd", "Pd", "Pd", "Pd", "Pd", "Pd", "Pd", "Pd", "Pd", "Pd", "Pd", "Pd", "Pd", "Sn", "Sn", "Sn", "Sn", "Sn", "Pd", "Pd", "Pd", "Pd", "Pd", "Pd", "Pd", "Pd", "Pd", "Pd", "Pd", "Pd", "Pd", "Pd", "Pd"], "cartesian_positions_angstrom": [[-4.944, 7.534, -13.316], [-2.07, 7.281, -13.05], [0.32, 4.037, -13.127], [-2.478, 4.39, -13.06], [-0.062, 1.099, -13.09], [-1.567, 10.054, -13.047], [0.734, 6.748, -13.003], [-5.415, 4.86, -12.989], [-4.422, 10.171, -12.926], [-2.805, 1.658, -12.87], [-3.725, 6.265, -11.162], [-0.495, 8.312, -10.98], [2.438, 7.907, -11.085], [2.076, 4.232, -10.935], [-6.894, 3.335, -10.904], [-0.281, 2.522, -10.87], [-3.316, 8.78, -10.971], [-4.127, 3.388, -11.048], [-0.956, 5.312, -10.896], [-6.01, 5.652, -10.409], [-2.587, 1.846, -10.04], [0.995, 6.294, -9.863], [-2.04, 6.843, -9.353], [-4.579, 10.039, -9.19], [-2.003, 4.01, -8.724], [-1.912, 9.162, -8.621], [-6.103, 3.768, -8.511], [-5.989, 7.937, -8.473], [-4.27, 5.919, -8.466], [1.968, 8.119, -8.338], [-3.77, 8.168, -7.278], [-3.979, 3.882, -7.086], [-0.224, 8.026, -7.189], [-0.06, 3.995, -7.132], [-8.012, 3.993, -7.01], [0.0, 9.963, -5.649], [-3.991, 6.041, -5.723], [-4.005, 10.005, -5.623], [-0.002, 2.026, -5.664], [-0.031, 6.022, -5.723], [2.007, 6.021, -4.257], [-2.007, 2.007, -4.257], [-2.007, 6.021, -4.257], [-2.007, 10.034, -4.257], [-6.021, 6.021, -4.257], [2.007, 8.028, -2.838], [-2.007, 4.014, -2.838], [-2.007, 8.028, -2.838], [-6.021, 4.014, -2.838], [2.007, 4.014, -2.838], [-4.014, 8.028, -1.419], [4.014, 8.028, -1.419], [0.0, 4.014, -1.419], [0.0, 8.028, -1.419], [-4.014, 4.014, -1.419], [-4.014, 10.034, 0.0], [0.0, 2.007, 0.0], [0.0, 6.021, 0.0], [-4.014, 2.007, 0.0], [-4.014, 6.021, 0.0], [-2.007, 6.021, 1.419], [-2.007, 10.034, 1.419], [-6.021, 6.021, 1.419], [2.007, 6.021, 1.419], [-2.007, 2.007, 1.419], [-2.007, 8.028, 2.838], [-6.021, 4.014, 2.838], [2.007, 4.014, 2.838], [2.007, 8.028, 2.838], [-2.007, 4.014, 2.838], [0.0, 4.014, 4.257], [0.0, 8.028, 4.257], [-4.014, 4.014, 4.257], [-4.014, 8.028, 4.257], [0.0, 0.0, 4.257], [-0.002, 6.016, 5.699], [-4.012, 2.011, 5.697], [-3.964, 6.016, 5.693], [-4.018, 10.035, 5.625], [-0.034, 2.013, 5.69], [-6.013, 6.019, 7.047], [2.037, 5.934, 7.072], [-2.042, 10.121, 7.062], [-1.967, 6.074, 7.209], [-2.035, 1.962, 7.187], [-0.03, 7.973, 8.552], [-2.485, 8.161, 8.469], [2.436, 7.911, 8.466], [1.952, 3.947, 8.554], [-5.974, 4.072, 8.548], [-2.012, 4.008, 8.678], [0.783, 6.109, 10.096], [-4.161, 6.887, 9.984], [0.137, 1.115, 9.97], [-0.799, 9.918, 10.071], [-0.005, 3.654, 10.098], [-4.021, 4.347, 10.103], [-2.298, 2.099, 10.475], [-1.728, 5.911, 10.468], [-2.706, 8.528, 11.044], [2.697, 7.512, 11.042], [-5.55, 8.706, 11.073], [-6.497, 3.314, 11.069], [-0.005, 8.025, 11.339], [-6.031, 6.008, 11.315], [-2.021, 4.005, 12.712], [-4.018, 10.026, 12.995], [0.72, 3.611, 13.041], [-4.766, 4.393, 13.063], [-2.411, 1.236, 13.111], [-1.608, 6.767, 13.107], [-4.254, 7.182, 13.029], [0.242, 0.802, 13.043], [-1.208, 9.758, 13.058], [1.191, 6.277, 13.045], [-6.45, 3.216, 15.051], [-0.826, 2.425, 15.013], [-3.198, 5.587, 15.033], [2.42, 4.774, 15.003], [0.001, 8.009, 14.977], [-3.596, 2.824, 15.014], [-6.024, 6.013, 14.944], [-0.433, 5.18, 15.007], [-2.794, 8.441, 15.034], [2.791, 7.581, 15.047], [-4.829, 4.406, 17.0], [0.802, 3.62, 17.009], [-1.6, 6.814, 17.02], [-4.046, 9.994, 17.011], [-2.399, 1.18, 16.999], [-1.167, 9.592, 17.019], [0.392, 0.832, 17.002], [-2.004, 4.0, 17.03], [-4.431, 7.228, 17.01], [1.176, 6.387, 17.026], [-6.482, 3.178, 18.929], [-0.821, 2.43, 19.002], [-3.191, 5.604, 18.963], [2.405, 4.808, 19.104], [0.008, 8.012, 19.063], [-3.6, 2.764, 19.023], [-6.027, 6.062, 18.984], [-0.363, 5.217, 19.069], [-2.819, 8.376, 19.046], [2.782, 7.618, 19.003]]}}], "notes_on_the_results": {"notes": ["the chemical potentials given are in the middle of the range that the two crystals allow; the search could add or remove atoms at those, as if from a reservoir, and the interface energy includes what that gained; had the two crystals been their only source, with pure elements left over, the same cells would give about 1.3 J/m², or less if those elements reacted in turn", "in 1 of its 2 cells the two crystals have mixed, so the interface isn't abrupt: the barrier there is that of the mixed layer found, and not of the contact's own crystal and face, and the interface energy includes the heat of that reaction, as far as this thin cell and short search let it go"]}, "run_times": ["structure search with the learned potential PET-MAD, 3 runs (117 to 145 atoms): 696 to 865 s each on 16 vCPUs (AMD EPYC, Intel Xeon).", "r²SCAN relaxation in our DFT code, 2 runs (119 to 145 atoms): 135 to 142 s each on 16 vCPUs (AMD EPYC).", "r²SCAN single point in our DFT code (119 atoms): 507 s on 16 vCPUs (AMD EPYC).", "r²SCAN single point in our DFT code (145 atoms): 332 s on 16 vCPUs (Intel Xeon)."]}